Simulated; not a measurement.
{"material": "A free film of antipolar orthorhombic (Pbca) HfO2 with (211) faces, 3 layers of cations thick, at its crystal's own lattice, bare", "series": ["A free film of HfO2 with faces that come from the fluorite cube's {111}, 3 layers of cations thick, at its crystal's own lattice, bare. What changes is the phase and its face.", "A free film of antipolar orthorhombic (Pbca) HfO2 with (211) faces, at its crystal's own lattice, bare. What changes is the thickness.", "A free film of a compound in the phase antipolar orthorhombic (Pbca) with (211) faces, 3 layers of cations thick, at its crystal's own lattice, bare. What changes is the compound."], "method": "Plane-wave PAW DFT in VASP 6.6.1, with static nuclei and a 600 eV cutoff, on a neutral periodic film of Hf24O48 with 14 Å of vacuum and a dipole correction. It was cut from the crystal's r²SCAN+rVV10 structure (indexed on a cell of 9.976, 5.215 and 5.042 Å at 90.0°, 90.0° and 90.0°), with a face of 7.254 × 12.335 Å at 88.9°. Energies are on a 1×1 k-mesh that is shifted off Γ. Levels are on a 2×2 one with Γ, which can miss a band's edge, and so are HSE06's energies, as differences from r²SCAN+rVV10's. One-shot HSE06 is HSE06's energy and levels on r²SCAN+rVV10's orbitals, without self-consistency. There is no vibrational energy, substrate or electrode. The learned potential PET-MAD, with an electrostatic term of ours, relaxed 412 arrangements of a face on 1 cut between the layers of cations, with the inside held, and then 22 whole films. It also relaxed 6 starts made from the forms that like films take at another thickness or strain, in a smaller cell or in a like compound. With steps from PET-MAD, r²SCAN+rVV10 relaxed 1 structure. No larger cell was searched, and no other phase unless this film or a like one fell into it. Every atom was free, with no symmetry. The other functionals' values are single points on that structure and on its crystal's. By our own marks, a film keeps its phase if at most a twentieth of its middle layers' bonds break, as few are new, and as vectors they lie within 0.35 Å of the crystal's on average. A bond that moves by over 1.2 Å counts as broken.", "known_errors": ["r²SCAN+rVV10's bare surface energies, as means over Wulff shapes, against 17 measured on oxides, nearly all by calorimetry on powders: 28% off on average (our mark is 25%), and 7 are too large in size; the changes between them are 79% off (mark 50%), and 37 of 49 go the right way. This missed our marks. The measurements disagree too: monoclinic ZrO2 has 3.45 J/m² by its heat of solution (Radha et al., 2009), and 1.93 by that of adsorbing water (Drazin and Castro, 2015).", "r²SCAN+rVV10's shifts of the outer atoms, against 18 from diffraction on TiO2, Al2O3, MgO and ZnO: 64% off on average (our mark is 40%), and 12 are too large in size; 16 of 18 have the right sign. This missed our marks.", "The crystals' ionisation energies in HSE06, one-shot or self-consistent, against 9 from photoemission on oxides and GaN: 7% off on average (our mark is 10%), and 3 are too large in size; the changes between them are 71% off (mark 50%), and 24 of 27 go the right way. This missed our marks.", "A search with twice the effort, from another seed, found a lower form, by over 0.02 J/m², in 0 of 40 bare films that keep their phase. The largest gain was 0.00 J/m², or 0% of their mean surface energy.", "The records give the forms so found, but a film with no such start may have missed as much.", "In PBEsol, Quantum ESPRESSO's energies for each area differ from VASP's by 1.1% on average, in 82 of our bare films.", "On average over the 348 of our bare HfO2 films that had both, one-shot HSE06 differs from self-consistent HSE06 by 0.3% in the energy for each area, +0.05 eV (+0.6%) in the ionisation energy and +0.13 eV (+2.5%) in the gap.", "Another code, our DFT code, with its own PAW files, puts the polar, antipolar and tetragonal crystals' r²SCAN+rVV10 energies over the monoclinic's within 2.1 meV per cation of VASP's, and within 3.5%."], "thickness_at_the_crystal's_density_nm": 0.88, "r²SCAN+rVV10_phase": "Of the 106 bonds that its middle has as cut, it has broken 0, and it has made 0 new. As vectors they lie 0.12 Å from the crystal's. The coordination there is 6.8. So it keeps its phase.", "energies": {"about": "The film's energy over that of its crystal, for the area of its two faces, so it's their mean.", "surface_energy_J_per_m2": {"r²SCAN+rVV10": 1.64, "r²SCAN": 1.382, "PBEsol": 1.303, "LDA": 1.553, "one-shot HSE06": 1.246, "spread_as_percent_of_the_main_value": 24}, "the_compound's_usual_phase": "monoclinic (P2₁/c)", "the_film's_energy_over_that_phase's_crystal_meV_per_cation": {"r²SCAN+rVV10": 787.0, "r²SCAN": 687.3, "PBEsol": 648.4, "LDA": 751.5, "one-shot HSE06": 636.8}, "its_own_crystal's_part_of_that_meV_per_cation": {"r²SCAN+rVV10": 24.0, "r²SCAN": 44.1, "PBEsol": 42.3, "LDA": 28.9, "one-shot HSE06": 56.9}}, "r²SCAN+rVV10_stress": {"about": "The film's stress beyond its crystal's, as the mean of its two faces. It's positive where a face would shrink, and x is along the cell's first axis.", "surface_stress_N_per_m": {"xx": 3.91, "yy": 4.08, "xy": 0.15}}, "levels_eV": {"the_top's_vacuum_over_the_bottom's": {"r²SCAN+rVV10": 0.0, "r²SCAN": 0.0, "PBEsol": 0.0, "LDA": 0.0}, "about_the_edges": "Against the vacuum beside each face. The film's own edges are its last filled and first empty levels, wherever in the film they lie. The crystal's edges are those of the bulk, placed by the mean potential at the middle layers' cations, so they leave out surface states and confinement.", "the_film's_own_edges": {"r²SCAN+rVV10": {"top": {"ionisation_energy": 7.02, "electron_affinity": 2.78}, "bottom": {"ionisation_energy": 7.02, "electron_affinity": 2.78}, "gap": 4.24}, "one-shot HSE06": {"top": {"ionisation_energy": 7.76, "electron_affinity": 2.3}, "bottom": {"ionisation_energy": 7.76, "electron_affinity": 2.3}, "gap": 5.46}}, "the_crystal's_edges": {"r²SCAN+rVV10": {"top": {"ionisation_energy": 7.6, "electron_affinity": 2.74}, "bottom": {"ionisation_energy": 7.6, "electron_affinity": 2.74}, "gap": 4.86}, "one-shot HSE06": {"top": {"ionisation_energy": 8.36, "electron_affinity": 2.25}, "bottom": {"ionisation_energy": 8.35, "electron_affinity": 2.25}, "gap": 6.1}}}, "r²SCAN+rVV10_structure": {"about": "Coordinations are Hoppe's effective ones, with their weighted bond lengths. An anion's charge is Bader's, with its hydrogens'. A face's anions are those down to 1.2 Å under its outer layer of cations.", "space_group_within_0.05_A": "P-1", "its_cut_leaves_two_like_faces": true, "the_crystal": {"coordination": 6.9, "bond_A": 2.132, "bader_charge_e": 2.66, "anions": ["8 O on 3 cations at 2.10 Å, -1.33 e", "8 O on 4 cations at 2.17 Å, -1.34 e"]}, "layers_of_cations_from_the_top": {"coordination": [5.7, 6.8, 5.7], "bond_A": [2.11, 2.13, 2.11], "bader_charge_e": [2.63, 2.66, 2.63]}, "spacings_between_them_A": [2.945, 2.945], "their_changes_from_the_crystal's_percent": [0.4, 0.4], "each_face's_anions_and_any_foreign_ones_inside": {"top": ["3 O on 2 cations at 1.99 Å, -1.25 e", "8 O on 3 cations at 2.15 Å, -1.33 e", "4 O on 4 cations at 2.17 Å, -1.34 e"], "bottom": ["3 O on 2 cations at 1.99 Å, -1.25 e", "8 O on 3 cations at 2.15 Å, -1.33 e", "4 O on 4 cations at 2.17 Å, -1.34 e"]}, "cell_A": [[7.254, 0.0, 0.0], [0.246, 12.332, 0.0], [0.0, 0.0, 22.2]], "fractional_positions": {"O": "0.4679 0.7451 0.6850; 0.5819 0.1484 0.6756; 0.8535 0.6425 0.6751; 0.7247 0.9203 0.6737; 0.1907 0.4049 0.6671; 0.2150 0.9409 0.6658; 0.6991 0.4246 0.6620; 0.9730 0.1597 0.6454; 0.2173 0.6042 0.6424; 0.9630 0.8209 0.6073; 0.4533 0.3235 0.6049; 0.9505 0.3479 0.5917; 0.3259 0.1137 0.5900; 0.5873 0.6093 0.5899; 0.4527 0.8588 0.5889; 0.7145 0.0276 0.5782; 0.9600 0.5627 0.5530; 0.0676 0.9795 0.5454; 0.3339 0.4776 0.5422; 0.2139 0.7387 0.5399; 0.6957 0.2348 0.5386; 0.7103 0.7677 0.5315; 0.1956 0.2647 0.5250; 0.6982 0.4316 0.5096; 0.4551 0.9868 0.4904; 0.9577 0.1537 0.4750; 0.4431 0.6506 0.4685; 0.4576 0.1836 0.4614; 0.9395 0.6797 0.4601; 0.8195 0.9408 0.4578; 0.0857 0.4389 0.4546; 0.1933 0.8556 0.4470; 0.4388 0.3908 0.4218; 0.7007 0.5595 0.4111; 0.5662 0.8090 0.4101; 0.8273 0.3046 0.4101; 0.2027 0.0705 0.4083; 0.7000 0.0948 0.3951; 0.1904 0.5975 0.3927; 0.9360 0.8142 0.3576; 0.1803 0.2587 0.3546; 0.4542 0.9938 0.3380; 0.9383 0.4775 0.3342; 0.9626 0.0134 0.3329; 0.4286 0.4981 0.3263; 0.2999 0.7758 0.3249; 0.5714 0.2700 0.3244; 0.6855 0.6733 0.3150", "Hf": "0.4925 0.0078 0.6409; 0.9680 0.5123 0.6389; 0.6945 0.7526 0.6351; 0.2501 0.7749 0.6341; 0.9521 0.9883 0.6327; 0.7137 0.2655 0.6318; 0.4307 0.4924 0.6287; 0.1826 0.2624 0.6190; 0.9698 0.8310 0.5104; 0.4672 0.3358 0.5065; 0.7131 0.5988 0.5036; 0.2258 0.0911 0.5035; 0.9275 0.3273 0.4965; 0.4402 0.8196 0.4964; 0.6862 0.0826 0.4935; 0.1835 0.5873 0.4896; 0.9706 0.1560 0.3811; 0.7226 0.9260 0.3713; 0.4395 0.1529 0.3682; 0.2012 0.4301 0.3673; 0.9032 0.6434 0.3659; 0.4588 0.6657 0.3649; 0.1853 0.9061 0.3611; 0.6608 0.4106 0.3591"}}, "run_times": ["a crystal's r²SCAN+rVV10 relaxation in VASP, with steps from PET-MAD, 2 runs (12 to 24 atoms): 473 to 482 s each on 16 vCPUs (AMD EPYC).", "a search of the faces with the learned potential PET-MAD, 2 runs (72 atoms): 329 to 525 s each on 16 vCPUs (Intel Xeon).", "a film's r²SCAN+rVV10 relaxation in VASP, with steps from PET-MAD (72 atoms): 822 s on 16 vCPUs (AMD EPYC).", "relaxations with the learned potential PET-MAD (72 atoms): 126 s on 8 vCPUs (AMD EPYC).", "a film's single points in VASP, in r²SCAN+rVV10, r²SCAN, PBEsol and the LDA, with Bader's charges by critic2 (72 atoms): 1,897 s on 16 vCPUs (Intel Xeon).", "a film's one-shot HSE06 single point in VASP, after one in r²SCAN+rVV10 (72 atoms): 1,870 s on 32 vCPUs (AMD EPYC).", "a crystal's single points in VASP, in r²SCAN+rVV10, r²SCAN, PBEsol and the LDA, with Bader's charges by critic2 (24 atoms): 330 s on 8 vCPUs (AMD EPYC).", "a crystal's one-shot HSE06 single point in VASP, after one in r²SCAN+rVV10, 2 runs (24 atoms): 238 to 517 s each on 16 vCPUs (AMD EPYC, Intel Xeon).", "a crystal's single points in VASP, in r²SCAN+rVV10, r²SCAN, PBEsol and the LDA, with Bader's charges by critic2, 2 runs (12 to 24 atoms): 176 to 325 s each on 16 vCPUs (AMD EPYC).", "a crystal's one-shot HSE06 single point in VASP, after one in r²SCAN+rVV10 (12 atoms): 135 s on 8 vCPUs (AMD EPYC)."]}